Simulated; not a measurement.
{"formula": "Ag2Ga5", "space_group": "C2/m", "property": "Bader charges", "method": {"name": "r²SCAN, with Bader's analysis of the density", "program": "our DFT code", "known_error": "In our tests on over 100 crystals, our DFT code's and VASP's mean charges of an element differed by 0.01 e in the median, and by about 0.3 e at most, in perchlorates, where our DFT code's match a calculation with all the electrons."}, "notes": ["Sites are numbered by element in the order of the structure's list, and are given only where an element's atoms differ by 0.05 e or more.", "A Bader charge is not an oxidation state: in a salt it's usually smaller, and in an alloy it also counts how the atoms share the space.", "Our own script averages the atoms' charges, and gives any maximum of the density on a bond between two like atoms of a non-metal or metalloid to those atoms.", "Electrons between the atoms, as in an electride, count as an atom's unless the density has a maximum there."], "structure": {"cell": {"a": 8.748, "b": 3.946, "c": 7.192, "beta": 86.58}, "sites": [["Ag", "4i", 0.4358, 0, 0.3], ["Ga", "2a", 0, 0, 0], ["Ga", "4i", 0.1444, 0, 0.4244], ["Ga", "4i", 0.2843, 0, 0.8625]], "relaxed_in": "r²SCAN", "starting_structure": "a calculated one from the Alexandria database"}, "values": {"mean_charges_e": {"Ag": -0.24, "Ga": 0.09}, "charges_of_unlike_sites_e": {"Ga1": 0.08, "Ga2": 0.13, "Ga3": 0.06}, "mean_basin_volumes_Å3": {"Ag": 19.1, "Ga": 17.2}}, "ground_state": {"method": "r²SCAN", "program": "our DFT code", "energy_above_hull_meV_per_atom": 114, "magnetic_order": "none"}, "run_times": {"this_property": ["Our DFT code, r²SCAN single point with Bader charges (7 atoms, 800 k-points): 14 s on 16 vCPUs (AMD EPYC)."]}}